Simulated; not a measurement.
{"formula": "SrTiPt2Zn", "space_group": "I-4m2", "property": "electric field gradients and quadrupole couplings", "method": {"name": "r²SCAN", "program": "dft", "known_error": "These runs use's own PAW data, which differ from the ground state's."}, "notes": ["The gradients are for atoms at rest. Vzz is the tensor's principal value of largest size. A coupling is the size of eQVzz/h, for the isotope's tabulated quadrupole moment Q (Stone, IAEA, INDC(NDS)-0833, 2021).", "Spin–orbit coupling is left out, which can move the gradients at and beside Pt. In our tests it moved some heavy elements' by next to nothing, and Bi's in Bi₂Se₃ by over half.", "We haven't compared a gradient at Pt with measurement, so the known error doesn't cover it."], "caution": "Some of these results are doubtful; see the notes after them.", "values": {"sites": {"Sr": {"Vzz_1e21_V_per_m2": 5.12, "asymmetry": 0.0, "isotope": "87Sr", "quadrupole_coupling_size_MHz": 37.8, "highest_NQR_line_MHz": 6.29}, "Ti": {"Vzz_1e21_V_per_m2": 0.71, "asymmetry": 0.0, "isotope": "49Ti", "quadrupole_coupling_size_MHz": 4.22, "highest_NQR_line_MHz": 0.905}, "Pt": {"Vzz_1e21_V_per_m2": -26.6, "asymmetry": 0.79, "Vzz_axis": "along c (towards a neighbouring Pt)"}, "Zn": {"Vzz_1e21_V_per_m2": 2.63, "asymmetry": 0.0, "isotope": "67Zn", "quadrupole_coupling_size_MHz": 7.74, "highest_NQR_line_MHz": 2.32}}}, "structure": {"cell": {"a": 4.178, "c": 11.523}, "sites": [["Sr", "2a", 0, 0, 0], ["Ti", "2c", 0, 0.5, 0.25], ["Pt", "4e", 0, 0, 0.3822], ["Zn", "2d", 0, 0.5, 0.75]], "relaxed_in": "r²SCAN", "starting_structure": "a calculated one from the Alexandria database"}, "ground_state": {"method": "r²SCAN", "program": "dft", "energy_above_hull_meV_per_atom": 69, "magnetic_order": "none"}, "notes_on_the_results": {"notes": ["By Löwdin's projections in the DFT code, Pt's d orbitals hold 9.08 electrons, and dxy + dx²−y² − (dxz + dyz)/2 − dz² is +0.08, with z along the axis of Vzz. These counts move charge from anions to cations, so they compare only between sites with like neighbours, and to about 0.03 electron. A positive imbalance makes Vzz more positive, but uneven p orbitals, which aren't counted, often outweigh it.", "The gradient at Pt is what is left of large parts that cancel.", "At Sr, Ti and Zn, a coarser mesh of k-points may change the gradient by up to a quarter, or by 0.04 × 10²¹ V/m² where it is small."]}, "run_times": {"this_property": ["r²SCAN single point with electric field gradients (5 atoms, 4,000 k-points): 33 s on 4 vCPUs (Intel Xeon).", "r²SCAN single point with electric field gradients on a coarser k-mesh as a check (5 atoms, 1,944 k-points): 39 s on 4 vCPUs (Intel Xeon).", "r²SCAN single point (5 atoms, 864 k-points): 46 s on 4 vCPUs (Intel Xeon).", "Together these used 7.9 vCPU-minutes."]}}